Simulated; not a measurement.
{"formula": "C16H10N4O5", "space_group": "C2/c", "property": "electric field gradients and quadrupole couplings", "method": {"name": "r²SCAN+rVV10", "program": "dft", "known_error": "In our tests on 74 crystals, 83 quadrupole couplings of various elements lay typically 10% from the measured ones, and within 25% four times in five, though small ones can be far off."}, "notes": ["The gradients are for atoms at rest. Vzz is the tensor's principal value of largest size. A coupling is the size of eQVzz/h, for the isotope's tabulated quadrupole moment Q (Stone, IAEA, INDC(NDS)-0833, 2021). A site's number counts its element's sites in the structure's order.", "Our tests had no ²H, and no ¹⁴N in a molecule. Where water or a CH₃, NH₃ or NH₄ group turns, a measured coupling is an average, and can be far smaller.", "The remaining notes are on the crystal's structure and ground state.", "In a crystal of molecules, the gap in r²SCAN+rVV10 was typically 35 to 45% narrower than by G₀W₀ in our tests."], "caution": "Some of these results are doubtful; see the notes after them.", "structure": {"cell": {"a": 11.259, "b": 10.313, "c": 11.608, "beta": 108.63}, "sites": [["C", "8f", 0.0304, 0.096, 0.3867], ["C", "8f", 0.0673, 0.2756, 0.5349], ["C", "8f", 0.0683, 0.0216, 0.8529], ["C", "8f", 0.1025, 0.1513, 0.4963], ["C", "8f", 0.175, 0.0858, 0.927], ["C", "8f", 0.2093, 0.0875, 0.5724], ["C", "8f", 0.2237, 0.3519, 0.3139], ["C", "8f", 0.2448, 0.0319, 0.0362], ["H", "8f", 0.0547, 0.1437, 0.1681], ["H", "8f", 0.0884, 0.3702, 0.1595], ["H", "8f", 0.1276, 0.4096, 0.6708], ["H", "8f", 0.1716, 0.4197, 0.9076], ["H", "8f", 0.2017, 0.1775, 0.8969], ["O", "4e", 0, 0.9128, 0.25], ["O", "8f", 0.0267, 0.3404, 0.0225], ["O", "8f", 0.1271, 0.4165, 0.2397], ["N", "8f", 0.145, 0.3204, 0.6419], ["N", "8f", 0.2471, 0.2607, 0.7196]], "relaxed_in": "r²SCAN+rVV10", "starting_structure": "a measured one from the Crystallography Open Database"}, "values": {"sites": {"C1": {"Vzz_1e21_V_per_m2": 2.49, "asymmetry": 0.28}, "C2": {"Vzz_1e21_V_per_m2": 2.7, "asymmetry": 0.74}, "C3": {"Vzz_1e21_V_per_m2": -3.84, "asymmetry": 0.36}, "C4": {"Vzz_1e21_V_per_m2": 2.36, "asymmetry": 0.32}, "C5": {"Vzz_1e21_V_per_m2": 2.89, "asymmetry": 0.3}, "C6": {"Vzz_1e21_V_per_m2": 2.14, "asymmetry": 0.4}, "C7": {"Vzz_1e21_V_per_m2": -2.31, "asymmetry": 0.27}, "C8": {"Vzz_1e21_V_per_m2": 3.33, "asymmetry": 0.18}, "H1": {"Vzz_1e21_V_per_m2": 2.72, "asymmetry": 0.07, "isotope": "2H", "quadrupole_coupling_size_MHz": 0.188, "highest_NQR_line_MHz": 0.144}, "H2": {"Vzz_1e21_V_per_m2": 2.3, "asymmetry": 0.14, "isotope": "2H", "quadrupole_coupling_size_MHz": 0.159, "highest_NQR_line_MHz": 0.125}, "H3": {"Vzz_1e21_V_per_m2": 3.13, "asymmetry": 0.19, "isotope": "2H", "quadrupole_coupling_size_MHz": 0.216, "highest_NQR_line_MHz": 0.172}, "H4": {"Vzz_1e21_V_per_m2": 2.89, "asymmetry": 0.06, "isotope": "2H", "quadrupole_coupling_size_MHz": 0.2, "highest_NQR_line_MHz": 0.153}, "H5": {"Vzz_1e21_V_per_m2": 2.8, "asymmetry": 0.05, "isotope": "2H", "quadrupole_coupling_size_MHz": 0.194, "highest_NQR_line_MHz": 0.148}, "O1": {"Vzz_1e21_V_per_m2": 17.4, "asymmetry": 0.59, "isotope": "17O", "quadrupole_coupling_size_MHz": 10.8, "highest_NQR_line_MHz": 3.05}, "O2": {"Vzz_1e21_V_per_m2": -12.9, "asymmetry": 0.8, "isotope": "17O", "quadrupole_coupling_size_MHz": 7.96, "highest_NQR_line_MHz": 2.18}, "O3": {"Vzz_1e21_V_per_m2": 14.4, "asymmetry": 0.49, "isotope": "17O", "quadrupole_coupling_size_MHz": 8.93, "highest_NQR_line_MHz": 2.57}, "N1": {"Vzz_1e21_V_per_m2": -7.29, "asymmetry": 0.82, "Vzz_axis": "at 90° to the line to its nearest atom, an H", "isotope": "14N", "quadrupole_coupling_size_MHz": 3.6, "highest_NQR_line_MHz": 3.43}, "N2": {"Vzz_1e21_V_per_m2": 8.63, "asymmetry": 0.99, "isotope": "14N", "quadrupole_coupling_size_MHz": 4.26, "highest_NQR_line_MHz": 4.26}}}, "ground_state": {"method": "r²SCAN+rVV10", "program": "dft", "energy_above_hull_meV_per_atom": 244, "magnetic_order": "none"}, "notes_on_the_results": {"notes": ["By Löwdin's projections, N1's p orbital along the axis of Vzz holds 1.53 electrons, and the two across it 1.19 each on average; N2's p orbital along the axis of Vzz holds 0.99 electrons, and the two across it 1.42 each on average. These counts move charge from anions to cations, so they compare only between sites with like neighbours, and to about 0.03 electron. In our tests such counts followed large changes of a gradient, but not always those of about 10%.", "Where the asymmetry is near 1, Vzz's sign and axis say little."]}, "run_times": {"this_property": ["r²SCAN+rVV10 single point with electric field gradients (70 atoms, 64 k-points): 11 s on 16 vCPUs (AMD EPYC).", "r²SCAN+rVV10 single point (70 atoms, 64 k-points): 40 s on 16 vCPUs (Intel Xeon).", "Together these used 14 vCPU-minutes."]}}